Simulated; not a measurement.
{"formula": "Sc2RhPd", "space_group": "P4/mmm", "property": "optical response and colour of a metal", "method": {"name": "r²SCAN", "program": "dft", "known_error": "In our tests on 21 metals, its reflectance near 633 nm missed the measured one by 4 percentage points in the median, but by 19 to 28 in copper, TiN and AuAl₂, and in an earlier test by 38 in VN."}, "notes": ["The spectrum is that of independent particles, without local fields or spin–orbit coupling. The free electrons' damping isn't calculated, but taken as 0.1 eV. The transitions between bands are smeared by 0.1 eV, and their lifetimes, which would smooth peaks and dips, are left out.", "A reflectance is a flat surface's at normal incidence, and the colour is that of its mirror reflection in daylight. They and ε are means over polarisations. The film is free-standing and has that mean ε, and the sunlight is AM1.5G. The sphere is far smaller than the wavelength, and a value for a range is a mean over photon energy. The dip is the lowest clear local minimum from 390 to 750 nm, and its place is only rough.", "The lowest plasmon is taken as the first energy at which ε₁ rises through zero with an ε₂ under 2, or under 5 if that zero is sharp. The strongest peak of energy loss can lie far higher. Over 8 eV ε₁ often grazes zero, so the plasmon can be many eV wide, and another zero could have counted. Its energy hasn't been tested against measurement."], "caution": "The crystal's structure or ground state is in some doubt; see the notes after the results.", "values": {"unscreened_plasma_energy_of_free_electrons_eV": 5.58, "least_unscreened_plasma_energy_over_polarisations_eV": 4.99, "polarisation_of_plasmon_and_onset": "along c", "lowest_plasmon_eV": 10.99, "interband_onset_eV": null, "reflectance_percent": {"450 nm": 28, "550 nm": 45, "633 nm": 51, "650 nm": 52}, "permittivity_at_633_nm": {"ε1": -3.3, "ε2": 9.6}, "dip_in_reflectance": {"wavelength_nm": 410, "reflectance_percent": 26}, "interband_ε2": {"0.5 eV": 59, "0.75 eV": 41, "1 eV": 21, "1.25 eV": 13, "1.5 eV": 9.6, "2 eV": 9.1, "3 eV": 5.5, "5 eV": 13}, "plasmonic_quality_−ε1/ε2_at_633_nm": 0.34, "colour_CIELAB": {"L*": 72, "a*": 0, "b*": 20, "C*": 20}, "sunlight_absorbed_by_an_opaque_piece_percent": 40, "daylight_through_a_10_nm_film_percent": 46, "width_of_hyperbolic_range_eV": 0.0, "absorption_of_a_small_sphere_in_water_um2_per_um3": {"400 to 700 nm": 26, "700 to 1350 nm": 7.1}, "mean_interband_ε2_from_800_to_2500_nm": 26}, "structure": {"cell": {"a": 3.212, "c": 6.671}, "sites": [["Sc", "2g", 0, 0, 0.2433], ["Rh", "1c", 0.5, 0.5, 0], ["Pd", "1d", 0.5, 0.5, 0.5]], "relaxed_in": "r²SCAN", "starting_structure": "a calculated one from the Alexandria database"}, "ground_state": {"method": "r²SCAN", "program": "dft", "energy_above_hull_meV_per_atom": 6, "magnetic_order": "none"}, "notes_on_the_results": {"notes": ["The free electrons' plasma energy is 5.58 eV (5.0 across c and 6.6 along c). The plasmon is given for light polarised along c, where the crystal conducts best. That polarisation's ε₁ first rises through zero at 2.51 eV, but with an ε₂ of 4.5 that is too damped to count as a plasmon. With such a loss a zero counts only if its width is under a fifth of its energy, and this one's width is 0.77 eV. The lowest zero that is sharp, or has little loss, is the plasmon at 10.99 eV.", "Up to 8 eV, the mean ε₂ of the transitions between bands has a local peak of 18 at 4.6 eV. For light polarised along c, the ε₂ of the transitions between bands is already over 1 at 0.3 eV, the lowest energy that is looked at, so no onset is given. A clear window, in which it stays under 1 just above the plasmon, is looked for only where the plasmon lies under 5 eV.", "Between 0.5 and 5 eV, a small sphere of it in water absorbs with its most prominent peak at 2.39 eV, where its cross-section for each volume is 33 μm² per μm³ and ε is −1.5 + 5.1i for the polarisation that absorbs most. The sphere's plasmon needs ε₁ near −3.5 and a small ε₂.", "The remaining notes are on the crystal's structure and ground state.", "Learned potentials relaxed some other structures of this formula and put them higher, and DFT didn't calculate them, so one may still be lower."]}, "run_times": {"this_property": ["r²SCAN single point with independent-particle optics (4 atoms, 968 k-points, 42 empty bands, k·p interpolation between the k-points): 15 min on 4 vCPUs (AMD EPYC)."]}}